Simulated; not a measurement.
{"formula": "BiAlV2O8", "space_group": "P-3m1", "property": "orbital make-up of the electronic states", "method": {"name": "r²SCAN, with Löwdin's projections of the states", "program": "our DFT code", "known_error": "In our tests on 61 crystals, our DFT code and VASP agreed within 0.05 eV on a centre and 1 point on a share nine times in ten, but another choice of orbitals often changes a share by 10 to 60% of itself, and typically moves a centre by 0.1 eV, or by 0.3 for an early metal's d and 0.7 for a metal's p."}, "notes": ["Our DFT code projects the states on free atoms' orbitals, made orthogonal by Löwdin's method, and our own script averages over energy, so counts and shares are approximate.", "A shell's centre is the mean energy of the middle 80% of its filled states, over all its element's atoms, and its marks are the means around their 10% and 90% points. Its count includes its share of the bonds, so a formally empty shell has one too.", "What a shell has below the lowest energy that is counted, as in the 2s bands of N, O and F, is left out, so its count can be short.", "Energies are from the valence-band top, and states are counted down to −12 eV, or −17 for Bi 6s. A shell may have gaps between its marks, so its centre is a mean and needn't be a level. Weight in a distant band can pull a mark far out, and the centre too.", "The shares of the highest filled and the lowest empty state are means over any states that are degenerate with them. Those within 0.3 eV can differ, since a flatter band nearby can outweigh that state.", "The rest of the states lies in shells that aren't named, such as most elements' outer s, or in no orbital, as between the atoms. Most metals' empty p shells aren't projected on, so their neighbours' counts and shares take in part of that weight.", "These states are calculated without spin–orbit coupling, which would split Bi 6p.", "The remaining notes are on the crystal's structure and ground state.", "With spin–orbit coupling a gap in r²SCAN is usually too narrow, so it needn't be nearer the real one than the gap without."], "structure": {"cell": {"a": 5.452, "c": 6.202}, "sites": [["Bi", "1a", 0, 0, 0], ["Al", "1b", 0, 0, 0.5], ["V", "2d", "1/3", "2/3", 0.232], ["O", "2d", "1/3", "2/3", 0.969], ["O", "6i", 0.1564, 0.8436, 0.3095]], "relaxed_in": "r²SCAN", "starting_structure": "a calculated one from the Alexandria database"}, "values": {"filled_shells": {"Bi 6s": {"electrons_per_atom": 1.8, "centre_eV": -8.38, "lower_mark_eV": -9.6, "upper_mark_eV": -1.3}, "Bi 6p": {"electrons_per_atom": 1.1, "centre_eV": -3.88, "lower_mark_eV": -4.9, "upper_mark_eV": -1.9}, "Al 3p": {"electrons_per_atom": 0.6, "centre_eV": -4.3, "lower_mark_eV": -5.7, "upper_mark_eV": -2.5}, "V 3d": {"electrons_per_atom": 2.9, "centre_eV": -3.31, "lower_mark_eV": -4.9, "upper_mark_eV": -1.8}, "O 2p": {"electrons_per_atom": 4.9, "centre_eV": -2.45, "lower_mark_eV": -4.8, "upper_mark_eV": -0.7}}, "shares_within_0.3_eV_of_the_valence_band_top_percent": {"O 2p": 91, "Bi 6s": 6, "V 3d": 1, "the rest": 1}, "shares_within_0.3_eV_of_the_conduction_band_bottom_percent": {"V 3d": 56, "Bi 6p": 32, "O 2p": 9, "the rest": 3}, "shares_of_the_highest_filled_state_percent": {"O 2p": 89, "Bi 6s": 8, "V 3d": 1, "the rest": 1}, "shares_of_the_lowest_empty_state_percent": {"V 3d": 58, "Bi 6p": 34, "O 2p": 6, "the rest": 2}}, "ground_state": {"method": "r²SCAN", "program": "our DFT code", "energy_above_hull_meV_per_atom": 74, "magnetic_order": "none"}, "notes_on_the_results": {"notes": ["The remaining notes are on the crystal's structure and ground state.", "Without spin–orbit coupling, a wide gap in r²SCAN of an oxide of Bi is typically within about 10% of the measured edge of absorption."]}, "run_times": {"this_property": ["Our DFT code, r²SCAN single point with density of states (12 atoms, 144 k-points, 1,296-point k-mesh for the density of states): 10 s on 16 vCPUs (AMD EPYC)."]}}